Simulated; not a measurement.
{"formula": "Na4TaN3", "space_group": "Ibca", "property": "relaxed structure and formation energy", "method": {"name": "r²SCAN", "program": "dft", "known_error": "On compounds other than oxides and halides in our tests, it missed measured formation enthalpies by 0.06 eV per atom and volumes by 1.6% on average. Its competing phases and elements may have used any of our builds. Put on one zero, their energies agreed within 0.13 meV per atom in nine of ten, but about one magnetic run in fifty ended in another state."}, "notes": ["A learned potential took the relaxation's first steps, and DFT finished it. No distortion of lower symmetry was looked for, except any that an order of spins or orbitals brings, so the crystal may be unstable against one.", "The values with spin–orbit coupling rest on a further run, with no atom moved. All the others leave it out.", "The hull is built from a list of measured and predicted phases of these elements, in the same method. Most of those were relaxed by a learned potential and then loosely by DFT, which in a few left the potential's cell as it was.", "In our tests the cohesive energies of 22 transition metals missed by 0.4 eV per atom on average, and a compound carries its elements' errors in proportion.", "A label such as Na1 counts that element's sites, in the structure's order.", "The formation energy is relative to bcc Na, bcc Ta and N₂ molecules.", "Our list of phases has no other structure of this formula, so none was compared.", "The gap in r²SCAN is typically 20 to 30% too narrow, by our tests."], "values": {"formation_energy_eV_per_atom": -0.627, "energy_above_hull_meV_per_atom": 0, "cohesive_energy_eV_per_atom": 3.96, "band_gap_eV": 2.08, "gap_is_direct": false, "least_direct_gap_eV": 2.14, "density_g_per_cm3": 4.46, "volume_Å3_per_atom": 14.65, "magnetic_order": "none", "formation_energy_with_spin_orbit_eV_per_atom": -0.626, "band_gap_with_spin_orbit_eV": 2.08, "least_direct_gap_with_spin_orbit_eV": 2.13, "dimensions_of_bonding": 3, "is_polar": false, "nearest_neighbours_Å": {"Ta–N": 1.92, "Na–N": 2.35}, "neighbours": {"Na1": "4 N (2 at 2.39 and 2 at 2.55 Å) [NaN₄ tetrahedron, angles 106 to 117°]", "Na2": "4 N (2 at 2.50 and 2 at 2.63 Å) [NaN₄, with angles of 76, 105, 110 and 136°]", "Na3": "4 N (3 at 2.35 to 2.44 and 1 at 3.04 Å) and 5 Na at 2.74 to 3.03 Å [1 more N at 3.48 Å]", "Ta": "4 N (2 at 1.92 and 2 at 2.02 Å), 11 Na at 3.13 to 3.63 Å and 2 Ta at 3.68 Å [TaN₄ tetrahedron]", "N1": "2 Ta at 2.02 Å (131° apart) and 4 Na (2 at 2.37 and 2 at 3.04 Å)", "N2": "1 Ta at 1.92 Å and 6 Na at 2.35 to 2.63 Å"}, "lowest_mixture_of_other_formulas": [{"formula": "NaTaN2", "space_group": "R-3m", "share_of_atoms": 0.5, "formation_energy_eV_per_atom": -1.116, "structure_is_from": "the Materials Project"}, {"formula": "Na", "share_of_atoms": 0.312}, {"formula": "NaN2", "space_group": "P4/mmm", "share_of_atoms": 0.188, "formation_energy_eV_per_atom": -0.142, "structure_is_from": "OQMD"}], "energy_above_that_mixture_meV_per_atom": -42}, "structure": {"cell": {"a": 5.573, "b": 10.954, "c": 15.357}, "sites": [["Na", "8c", 0.1396, 0, 0.25], ["Na", "8e", 0, 0.25, 0.2183], ["Na", "16f", 0.0242, 0.0527, 0.0806], ["Ta", "8e", 0, 0.25, 0.4219], ["N", "8d", 0.25, 0.3262, 0], ["N", "16f", 0.1356, 0.1278, 0.8465]], "relaxed_in": "r²SCAN", "before_relaxation": {"source": "a guess, made by putting other elements into another crystal's structure, and relaxing or resizing it with learned potentials", "space_group": "Ibca", "cell": {"a": 5.574, "b": 10.948, "c": 15.398}, "sites": [["Na", "8c", 0.1367, 0, 0.25], ["Na", "8e", 0, 0.25, 0.2192], ["Na", "16f", 0.0238, 0.054, 0.081], ["Ta", "8e", 0, 0.25, 0.4216], ["N", "8d", 0.25, 0.3249, 0], ["N", "16f", 0.1335, 0.1273, 0.8463]]}}, "notes_on_the_results": {"notes": ["Through its 4 N, Na1 shares edges with 6 Na, and corners with 8 Na (Na–N–Na 89 to 125°) and 4 Ta. Through its 4 N, Na2 shares edges with 4 Na and 1 Ta, and corners with 12 Na (Na–N–Na 75 to 150°) and 2 Ta. Through its 4 N, Na3 shares edges with 4 Na and 1 Ta, and corners with 8 Na (Na–N–Na 71 to 150°) and 4 Ta. Through its 4 N, Ta shares edges with 3 Na, and corners with 14 Na and 2 Ta (Ta–N–Ta 131°).", "The relaxed crystal is itself among the listed phases, one built by analogy with a form of Li₄TaN₃.", "No moments survive from a start with parallel spins.", "The band gap is indirect, from the zone-boundary point k = (0, 0, 1) to Γ. The least direct gap lies at Γ. Here k is in the reciprocal axes of the conventional cell."]}, "run_times": {"relaxation_and_ground_state": ["The learned potential PET-MAD, first guess at the structure, which DFT may not use (32 atoms): 12 s on 4 vCPUs (AMD EPYC).", "r²SCAN single point, 2 runs (32 atoms, 24 k-points): 9 s and 27 s (spin-polarised) on 4 vCPUs (Intel Xeon).", "r²SCAN single point (32 atoms, 96 k-points): 11 s on 16 vCPUs (Intel Xeon).", "r²SCAN relaxation (32 atoms, 24 k-points, 6 steps): 15 s on 16 vCPUs (Intel Xeon).", "r²SCAN single point with band energies, 2 runs (32 atoms, 24 k-points): 9 s (bands at 16 k-points) and 21 s (bands at 58 k-points) on 16 vCPUs (Intel Xeon).", "r²SCAN single point with band energies (32 atoms, 24 k-points, bands at 8 k-points): 12 s on 4 vCPUs (Intel Xeon).", "r²SCAN+SOC single point with band energies (32 atoms, 24 k-points, bands at 9 k-points): 25 s on 16 vCPUs (Intel Xeon).", "Together these used 26 vCPU-minutes."]}}